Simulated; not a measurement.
{"formula": "MnRu3Ga2", "space_group": "Cmmm", "property": "Mössbauer parameters", "of": {"nucleus": "99Ru"}, "method": {"name": "r²SCAN", "program": "dft", "known_error": "In our tests its isomer shifts missed 11 measured ones by 0.06 mm/s on average, of a range of 1.9."}, "notes": ["The parameters are for atoms at rest. Velocities are for the γ ray of 89.4 keV. The coupling is eQVzz, for the excited level's tabulated quadrupole moment Q of +231 mb (Stone, IAEA, INDC(NDS)-0833, 2021). A site's number counts its element's sites in the structure's order.", "The hyperfine field rests on the calculated magnetic order, leaves out its orbital and dipolar parts, which can be as large, and isn't given as a value. In our tests on two oxides, with parallel spins, it was 0.9 and 2.9 times the measured one.", "The isomer shift is against Ru metal, from the density at the nucleus by a straight line that is fitted to the measured shifts of 11 sites. Four of those are complex ions, which we calculated in salts of our own choice. We haven't compared this nucleus's calculated couplings with measured ones.", "The gradients are those of the magnetic state, whose order, uneven filling of the orbitals or slight distortion can give a site a gradient or an asymmetry that the structure's symmetry forbids.", "Where the asymmetry is near 1, the signs and Vzz's axis say little.", "The remaining notes are on the crystal's structure and ground state.", "r²SCAN can give a metal moments that are too large, or that the real one lacks, and can choose the wrong order."], "caution": "The crystal's structure or ground state is in some doubt; see the notes after the results.", "structure": {"cell": {"a": 4.224, "b": 12.635, "c": 3.017}, "sites": [["Mn", "2a", 0, 0, 0], ["Ru", "2c", 0.5, 0, 0.5], ["Ru", "4j", 0, 0.1671, 0.5], ["Ga", "4i", 0, 0.3376, 0]], "relaxed_in": "r²SCAN", "starting_structure": "a calculated one from the Alexandria database"}, "values": {"sites": {"Ru1": {"isomer_shift_mm_per_s": -0.36, "quadrupole_coupling_mm_per_s": -0.31, "Vzz_1e21_V_per_m2": -4.04, "asymmetry": 0.93, "Vzz_axis": "along b", "contact_hyperfine_field_T": null}, "Ru2": {"isomer_shift_mm_per_s": -0.47, "quadrupole_coupling_mm_per_s": -0.25, "Vzz_1e21_V_per_m2": -3.24, "asymmetry": 0.5, "Vzz_axis": "along a", "contact_hyperfine_field_T": null}}, "mean_isomer_shift_mm_per_s": -0.43}, "ground_state": {"method": "r²SCAN", "program": "dft", "energy_above_hull_meV_per_atom": 20, "magnetic_order": "ferromagnetic", "kind_of_order_is_decided_in_this_method": false}, "notes_on_the_results": {"notes": ["At Ru1 the calculation gives a contact hyperfine field of −11.8 T, counted as positive along the crystal's net spin moment.", "At Ru2 the calculation gives a contact hyperfine field of −6.1 T, counted as positive along the crystal's net spin moment.", "By Löwdin's projections, Ru1's d orbitals hold 7.50 electrons, and dxy + dx²−y² − (dxz + dyz)/2 − dz² is −0.12, with z along the axis of Vzz; Ru2's d orbitals hold 7.48 electrons, and dxy + dx²−y² − (dxz + dyz)/2 − dz² is −0.08, with z along the axis of Vzz. These counts move charge from anions to cations, so they compare only between sites with like neighbours, and to about 0.03 electron. A positive imbalance makes Vzz more positive, but uneven p orbitals, which aren't counted, often outweigh it.", "The remaining notes are on the crystal's structure and ground state.", "The magnetic order is undecided, since the lowest states are too close to rank with confidence."]}, "run_times": {"this_property": ["r²SCAN single point with electric field gradients, 2 runs (6 atoms, spin-polarised): 61 s (2,304 k-points) and 1.8 min (5,100 k-points) on 16 vCPUs (AMD EPYC).", "r²SCAN single point (6 atoms, 1,080 k-points, spin-polarised): 1.7 min on 4 vCPUs (AMD EPYC).", "Together these used 52 vCPU-minutes."]}}